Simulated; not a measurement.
{"formula": "CuSbF5", "space_group": "C2/c", "property": "altermagnetism and spin splitting", "method": {"name": "r²SCAN+U+rVV10 (U = 3 eV on Cu)", "program": "dft", "known_error": "Its classing of a given order agreed with a second analysis for all 137 antiferromagnets in our tests, and r²SCAN overstated the largest splitting by 40% in the one metal that we set against photoemission (Yang et al., arXiv:2405.12575)."}, "notes": ["These values belong to the calculated collinear order, which may well not be the real one, and another order would have others.", "In the calculated order, spins are opposed in all of the Cu–Cu pairs at 3.74 Å and in none at 5.26 Å. The real crystal's pattern can be another.", "The remaining notes are on the crystal's structure and ground state.", "In our tests on five chlorides and bromides, the gap in r²SCAN with a U was up to 1.5 eV too narrow. We have tested no fluoride, whose gap may be several eV too narrow.", "r²SCAN+U+rVV10 can choose the wrong magnetic order, or give one to a crystal that really has none."], "caution": "Some of these results are doubtful; see the notes after them.", "structure": {"cell": {"a": 7.798, "b": 7.069, "c": 7.483, "beta": 107.49}, "sites": [["Cu", "4a", 0, 0, 0], ["Sb", "4e", 0, 0.4894, 0.25], ["F", "4e", 0, 0.0527, 0.25], ["F", "8f", -0.068, 0.3163, 0.9039], ["F", "8f", 0.2481, -0.0648, 0.5677]], "relaxed_in": "r²SCAN+U+rVV10 (U = 3 eV on Cu)", "starting_structure": "a calculated one from the Alexandria database"}, "values": {"is_altermagnet": true, "largest_spin_moment_within_a_sphere_μB": 0.8, "wave_type": "d", "mean_splitting_in_the_top_1_eV_of_filled_states_eV": 0.045, "mean_splitting_in_the_bottom_1_eV_of_empty_states_eV": 0.02, "largest_splitting_in_those_filled_states_eV": 0.179, "is_clearly_below_other_sorts_of_order": false, "best_other_order_less_best_altermagnet_meV_per_magnetic_atom": -0.1}, "ground_state": {"method": "r²SCAN+U+rVV10", "program": "dft", "energy_above_hull_meV_per_atom": 46, "magnetic_order": "antiferromagnetic"}, "notes_on_the_results": {"notes": ["It is an altermagnet, of d-wave type. No translation or inversion takes one spin's atoms to the other's, but a twofold rotation does. So the two spins' bands are split, with a sign that changes across two surfaces through Γ. Of the orders that were searched, the best that isn't an altermagnet lies within 0.5 meV per Cu of it, which is too close to rank. That compares the best order of each sort on the structure and k-points of the search's rougher runs, and so leaves out what each gains by relaxing. An order that alternates from cell to cell is no altermagnet. For each of the 5 distinct ways to double the cell, the one that is most like this order was also run, with no atom moved from this order's own relaxed structure. The lowest of those, which alternates across the (100) planes, lies within 0.5 meV per Cu of it, which is too close to rank. The energy that is given for the best other order counts the lowest of the doubled cells too.", "The splittings leave out spin–orbit coupling, and are between each band and the same band of the other spin at its k-point. A mean splitting is over a mesh of 1,009 k-points that is skewed to keep off the planes where symmetry allows no splitting. The largest splitting found in the top 1 eV of the filled states is 0.18 eV, between −0.43 and −0.25 eV from the valence top, at a point near k = (0.55, 0.25, 0.18). Bands are paired in order of energy, which understates a splitting where they cross. Here k is in the reciprocal axes of the conventional cell.", "The remaining notes are on the crystal's structure and ground state.", "The crystal's relaxation moved far from the starting structure."]}, "run_times": {"this_property": ["r²SCAN+U+rVV10 single point with band energies, 2 runs (14 atoms, 192 k-points, bands at 252 k-points, spin-polarised): 33 to 39 s each on 16 vCPUs (AMD EPYC).", "r²SCAN+U+rVV10 single point, 6 runs (spin-polarised): from 13 s (14 atoms, 96 k-points) to 28 s (28 atoms, 48 k-points) on 16 vCPUs (AMD EPYC), summing to 1.9 min.", "Together these used 49 vCPU-minutes."]}}